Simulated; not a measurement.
{"reaction": "PEt3 + NH3 → PEt2(NH2) + C2H6", "what": "Exchange of Et in triethylphosphine with NH3, in the gas", "ligands": {"Et": "ethyl", "NH2": "amido"}, "about": "Each species is calculated as one uncharged molecule in vacuum, in its lowest form found, whatever its form in a real solid, liquid or vapour. Molecules are chosen to fill series, and some have never been made.", "series": ["Exchange of Et in MEt3 with NH3, in the gas", "Exchange of X in PX3 with NH3, in the gas", "Exchange of Et in PEt3 with a co-reactant, in the gas"], "method": {"program": "The DFT code, in Gaussian basis sets, with all electrons and scalar relativity (X2C).", "structures": "Shapes, conformers and spins were searched with the learned potential OrbMol-v2. The lowest few of each spin were then relaxed in PBE0-D3(BJ), which also gave the harmonic vibrations. That used x2c-TZVPPall on C and H, and the energies' basis on other atoms.", "energies": "Single points on those structures, each with a search for lower electronic states, in x2c-TZVPPall (quadruple zeta from K on) with added diffuse functions, and with no counterpoise correction. Open shells are unrestricted, and so is a singlet where that lowers it. Each species has the spin that is lowest in ωB97M-V, which is the main method. ωB97M(2) is a double hybrid.", "CCSD(T)": "On restricted Hartree–Fock orbitals, in x2c-TZVPPall, plus MP2's change on going to x2c-QZVPPall with added diffuse functions. Hf to Hg instead have cc-pwCVTZ-PP and cc-pwCVQZ-PP, with core potentials. The valence is correlated, with any shells just under it, and the rest is frozen. It isn't extrapolated to a complete basis.", "thermal_terms": "An ideal gas at 1 bar, of rigid rotors with PBE0-D3(BJ)'s unscaled harmonic vibrations. The entropy of modes under about 100 cm⁻¹ is damped by Grimme's formula. Only one conformer counts, so entropies and free energies of floppy molecules are rough. All the methods share these terms, and the spin–orbit shift.", "charges_and_bond_orders": "Intrinsic charges and spin populations come from the DFT code's own form of intrinsic atomic orbitals, and bond orders are Wiberg–Mayer indices in similar orbitals.", "spin_orbit_coupling": "Only degenerate radicals' first-order lowering is counted, from their PBE0 orbitals, or for a free atom from the DFT code's built-in PBE atom."}, "check_against_measurements": "This reaction counts as unchecked, as the check had too few cases like it. On 30 measured exchange enthalpies (nearly all the mean, per ligand, of replacing all of a centre's halides, methyls or hydrides with HF or water), ωB97M-V is off by a mean of 5 kJ/mol (11%), and passes the marks that were set beforehand.", "check_of_the_search": "Of 139 random reactions that were searched again, with 2.5 times the effort and other random starts, 0 of 263 species and 2 of 32 saddles came out over 4 kJ/mol lower. The largest fall in a barrier was 41 kJ/mol (13%). The reaction enthalpies moved by a mean of 0.1 kJ/mol (0.04%). That leaves out 1 whose repeat hadn't ended.", "products_less_reactants": {"enthalpy_at_298_K_kJ_per_mol": {"ωB97M-V": -21.7, "PBE0-D3(BJ)": -18.0, "r²SCAN-D4": -21.1, "ωB97M(2)": -20.1, "CCSD(T)": -17.4}, "agreement": "The 5 values agree on its sign. They span 4 kJ/mol, or 20% of ωB97M-V's.", "its_parts_kJ_per_mol": {"ωB97M-V electronic energy": -20.6, "spin–orbit shift": 0.0, "PBE0-D3(BJ) zero-point energy": 1.2, "heating to 298 K": -2.3}, "PBE0-D3(BJ)_entropy_at_298_K_J_per_mol_K": 12, "ωB97M-V_Gibbs_energy_at_1_bar_kJ_per_mol": {"298 K": -25, "500 K": -29, "700 K": -32}, "D3(BJ)_dispersion's_part_of_PBE0's_value_kJ_per_mol": 5.5}, "barrier": {"path": "One step, in the reactant's spin, in which one molecule of the co-reactant binds to the centre, and passes a hydrogen to the leaving ligand's donor atom. No other mechanism was searched, and one may be faster. Any complex of the two reactants isn't calculated here. Where a Lewis acid meets a base such as NH3 or H2O, the barrier from their complex can be higher by 100 kJ/mol or more.", "search": "It's the lowest found in 32 tries with the learned potential OrbMol-v2, refined in PBE0-D3(BJ). Only the potential's own saddle, which lies close by, was followed downhill to both sides.", "check_against_measurements": "This kind of step is unchecked, as the check had no such case. A check on 9 measured activation energies (of β-hydride elimination from alkyls of B, Al and Ga, and of the decay of SiH4, Si2H6 and GeH4) missed its marks, as only 5 gave a saddle in PBE0. With ωB97M-V added for such saddles, 9 of the same cases give one, and ωB97M-V is off by a mean of 10 kJ/mol (6.3%), and most on Si2H6, whose saddle lies under its products. Its changes between like molecules are 83% off, and too few are clear for a verdict.", "from_the_separate_reactants_to_the_saddle_without_tunnelling": {"enthalpy_at_298_K_kJ_per_mol": {"ωB97M-V": 285.9, "PBE0-D3(BJ)": 274.8, "r²SCAN-D4": 271.7, "ωB97M(2)": 291.6, "CCSD(T)": 291.3}, "agreement": "The 5 values agree on its sign. They span 20 kJ/mol, or 7% of ωB97M-V's.", "its_parts_kJ_per_mol": {"ωB97M-V electronic energy": 292.2, "spin–orbit shift": 0.0, "PBE0-D3(BJ) zero-point energy": -1.1, "heating to 298 K": -5.1}, "PBE0-D3(BJ)_entropy_at_298_K_J_per_mol_K": -153, "ωB97M-V_Gibbs_energy_at_1_bar_kJ_per_mol": {"298 K": 331, "500 K": 362, "700 K": 391}, "D3(BJ)_dispersion's_part_of_PBE0's_value_kJ_per_mol": -13.1}, "saddle_in_PBE0-D3(BJ)": {"imaginary_wavenumber_cm⁻¹": 466, "breaking": [{"bond": "N–H", "length_Å": 1.069, "order": 0.69}, {"bond": "P–C", "length_Å": 2.473, "order": 0.35}], "forming": [{"bond": "C–H", "length_Å": 1.806, "order": 0.14}, {"bond": "P–N", "length_Å": 1.886, "order": 0.63}], "moving_hydrogen's_intrinsic_charge_e": 0.33, "centre's_intrinsic_charge_e": 0.66, "atoms_Å": "P 0.000 0.000 0.000; C -2.407 0.197 1.749; C -2.131 -0.958 0.809; H -3.434 0.233 2.133; H -1.738 0.166 2.614; H -2.219 1.167 1.267; H -2.902 -1.018 0.029; H -2.208 -1.900 1.379; C -1.276 -0.292 -2.559; C -1.033 0.648 -1.391; H -1.852 -1.166 -2.245; H -1.849 0.204 -3.345; H -0.341 -0.629 -3.018; H -0.522 1.549 -1.744; H -1.984 0.951 -0.955; C 2.850 -0.280 -0.151; C 1.658 0.301 -0.894; H 2.777 -0.082 0.922; H 2.929 -1.365 -0.279; H 3.798 0.139 -0.498; H 1.671 -0.010 -1.946; H 1.736 1.394 -0.898; N 0.137 -1.843 -0.378; H -0.805 -1.967 0.112; H 0.111 -2.082 -1.364; H 0.931 -2.289 0.069"}}, "rates": {"method": "Transition-state theory for this one path, with no tunnelling or recrossing, for a free precursor molecule in 100 Pa of the co-reactant. It's capped where the step or its reverse would outrun the collisions of hard spheres 5 Å across. Where the two bind by over about 90 kJ/mol, most of the precursor can be held as their complex, and reacts more slowly than this. It's the forward rate alone, in the high-pressure limit, so a small molecule at a reactor's pressure can be far slower, and a surface far faster. The rates aren't checked against measurements, and an error of 10 kJ/mol changes one 8-fold at 300 °C. The methods share their entropies, whose error can be tenfold too, and isn't in the spread.", "200 °C": {"log10_of_the_rate_per_s": {"ωB97M-V": -29.5, "PBE0-D3(BJ)": -28.3, "r²SCAN-D4": -27.9, "ωB97M(2)": -30.1, "CCSD(T)": -30.1}, "spread_across_methods_in_powers_of_ten": 2.2, "in_ωB97M-V": {"set_by": "the saddle", "ΔH_kJ_per_mol": 287, "log10_of_the_prefactor_of_exp(−ΔH/RT)_per_s": 2.1}}, "300 °C": {"log10_of_the_rate_per_s": {"ωB97M-V": -23.9, "PBE0-D3(BJ)": -22.9, "r²SCAN-D4": -22.6, "ωB97M(2)": -24.4, "CCSD(T)": -24.4}, "spread_across_methods_in_powers_of_ten": 1.8, "in_ωB97M-V": {"set_by": "the saddle", "ΔH_kJ_per_mol": 287, "log10_of_the_prefactor_of_exp(−ΔH/RT)_per_s": 2.3}}, "400 °C": {"log10_of_the_rate_per_s": {"ωB97M-V": -19.9, "PBE0-D3(BJ)": -19.0, "r²SCAN-D4": -18.8, "ωB97M(2)": -20.3, "CCSD(T)": -20.3}, "spread_across_methods_in_powers_of_ten": 1.5, "in_ωB97M-V": {"set_by": "the saddle", "ΔH_kJ_per_mol": 288, "log10_of_the_prefactor_of_exp(−ΔH/RT)_per_s": 2.5}}}, "species": [{"species": "PEt3", "name": "triethylphosphine", "formula": "C6H15P", "spin": "singlet", "starts_relaxed": {"by the learned potential": 32, "by DFT, until clearly higher": 3}, "in_PBE0-D3(BJ)": {"bonds_to_the_centre": [{"ligand": "Et", "count": 3, "distances_Å": {"P–C": 1.849}, "bond_order": 0.96, "relaxed_force_constant_N_per_m": 277, "ligand's_intrinsic_charge_e": -0.17}], "angles_degrees": {"C–P–C": [100]}, "centre's_charge_e": {"intrinsic": 0.52, "Bader": 1.49}, "dipole_moment_D": 1.33, "highest_filled_level_eV": -6.24, "orbital_gap_eV": 6.11, "zero_point_energy_kJ_per_mol": 522.0, "entropy_at_298_K_J_per_mol_K": 410, "strongest_harmonic_infrared_bands_[cm⁻¹,km/mol]": [[1494, 39], [3028, 74], [3047, 97], [3120, 114], [3124, 39]], "atoms_Å": "P 0.000 0.000 0.000; C 1.628 -0.401 -2.263; C 1.178 -1.050 -0.963; H 0.792 -0.248 -2.948; H 2.364 -1.021 -2.779; H 2.083 0.575 -2.077; H 0.724 -2.029 -1.152; H 2.044 -1.221 -0.318; C 0.795 -1.191 2.425; C -0.341 -1.140 1.415; H 1.710 -1.589 1.983; H 0.540 -1.829 3.274; H 1.022 -0.195 2.810; H -1.249 -0.773 1.901; H -0.568 -2.141 1.031; C -2.751 0.438 -0.415; C -1.536 -0.274 -0.992; H -3.007 0.058 0.576; H -3.627 0.301 -1.052; H -2.569 1.510 -0.320; H -1.722 -1.349 -1.088; H -1.331 0.104 -1.997"}}, {"species": "NH3", "name": "ammonia", "formula": "H3N", "smiles": "N", "spin": "singlet"}, {"species": "PEt2(NH2)", "name": "aminodiethylphosphine", "formula": "C4H12NP", "spin": "singlet", "starts_relaxed": {"by the learned potential": 32, "by DFT, until clearly higher": 3}, "in_PBE0-D3(BJ)": {"bonds_to_the_centre": [{"ligand": "Et", "count": 2, "distances_Å": {"P–C": 1.841}, "bond_order": 0.94, "relaxed_force_constant_N_per_m": 282, "ligand's_intrinsic_charge_e": -0.19}, {"ligand": "NH2", "count": 1, "distances_Å": {"P–N": 1.704}, "bond_order": 0.95, "relaxed_force_constant_N_per_m": 339, "ligand's_intrinsic_charge_e": -0.3}], "angles_degrees": {"C–P–C": [98], "C–P–N": [100, 104]}, "centre's_charge_e": {"intrinsic": 0.7, "Bader": 1.74}, "dipole_moment_D": 1.66, "highest_filled_level_eV": -6.39, "orbital_gap_eV": 6.14, "zero_point_energy_kJ_per_mol": 417.8, "entropy_at_298_K_J_per_mol_K": 387, "strongest_harmonic_infrared_bands_[cm⁻¹,km/mol]": [[462, 146], [832, 55], [3022, 52], [3046, 70], [3118, 76]], "atoms_Å": "P 0.000 0.000 0.000; C 1.010 -2.142 1.494; C 0.599 -1.738 0.088; H 1.805 -1.493 1.864; H 1.374 -3.171 1.521; H 0.169 -2.064 2.186; H -0.218 -2.371 -0.273; H 1.433 -1.868 -0.613; C -0.674 1.480 -2.286; C -0.288 0.085 -1.823; H -1.585 1.821 -1.789; H 0.113 2.202 -2.058; H -0.847 1.511 -3.363; H 0.607 -0.266 -2.350; H -1.088 -0.627 -2.051; N 1.474 0.828 0.217; H 2.185 0.765 -0.498; H 1.399 1.761 0.584"}}, {"species": "C2H6", "name": "ethane", "formula": "C2H6", "smiles": "CC", "spin": "singlet"}], "run_times": ["search over shapes, conformers and spins, with the learned potential OrbMol-v2, 4 runs (4 to 22 atoms): 11 to 68 s each on 4 vCPUs (AMD EPYC, Intel Xeon).", "PBE0-D3(BJ) relaxations and vibrations, in the DFT code, 2 runs (18 to 22 atoms): 44 to 55 s each on 8 vCPUs (AMD EPYC).", "single points in four functionals, with PBE0's charges and bond orders, in the DFT code, 3 runs (18 to 26 atoms): 48 to 101 s each on 8 vCPUs (AMD EPYC).", "PBE0-D3(BJ) relaxations and vibrations, in the DFT code, 2 runs (4 to 8 atoms): 7 to 12 s each on 4 vCPUs (AMD EPYC).", "single points in four functionals, with PBE0's charges and bond orders, in the DFT code, 2 runs (4 to 8 atoms): 15 to 19 s each on 4 vCPUs (AMD EPYC).", "CCSD(T) in a triple-zeta basis, and MP2 in a quadruple-zeta one, in the DFT code, 2 runs (18 to 22 atoms): 82 to 223 s each on 16 vCPUs (AMD EPYC).", "CCSD(T) in a triple-zeta basis, and MP2 in a quadruple-zeta one, in the DFT code, 2 runs (4 to 8 atoms): 3 to 8 s each on 4 vCPUs (AMD EPYC).", "search for the saddle point, with the learned potential OrbMol-v2 (26 atoms): 820 s on 4 vCPUs (AMD EPYC).", "PBE0-D3(BJ) saddle search and vibrations, in the DFT code (26 atoms): 81 s on 8 vCPUs (AMD EPYC).", "CCSD(T) in a triple-zeta basis, and MP2 in a quadruple-zeta one, in the DFT code (26 atoms): 267 s on 32 vCPUs (AMD EPYC)."]}